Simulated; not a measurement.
{"series": "A molecule parts over two of the surface's atoms (the etchant: HCl; the proton's relay: none; the cation's halogens: F₅; the atoms to which its halves are drawn: a cation and O)", "what_changes": "the surface and its site", "about": "These values are gathered from the members' own records, and the series may have further members that aren't given here. A pair of members is compared in the methods that have both. The methods disagree on it if two put it in opposite orders, each by more than any stated margin, and it's otherwise too close to tell if one is within that margin. Signs are counted likewise. A percentage is null where the mean size is within the margin. Agreement between methods doesn't show that they're right.", "quantities": [{"quantity": "the adsorption energy, in eV", "methods_and_checks": ["Plane-wave PAW DFT on slabs in the DFT code, with no zero-point terms. A learned potential proposed the structures, r²SCAN+rVV10 converged them, and any other method is a single point on those. This sort of step hasn't been checked against measurements. Where 17 saddles from the same search were set against experiments, mostly for small molecules on silicon and metals, r²SCAN+rVV10's energy from the gas was off by 0.38 eV on average (70% of their mean size), and too low in 16. RPBE has no dispersion term, so can put a state that dispersion binds, as it does a large adsorbed molecule, far too high. The methods' agreement is therefore also counted without it."], "members": [{"member": "amorphous HfO₂ with 6.7 F per nm²; site 1, Hf and O", "note": "Its own record lists a doubt.", "r²SCAN+rVV10": -0.71, "HSE06-D3(BJ)": -0.7, "rev-vdW-DF2": -0.58, "RPBE": -0.18, "ωB97M-V": -0.56}, {"member": "fluorinated monoclinic HfO₂(-111), with 18.3 F per nm²; site 1, Hf and O", "note": "Its own record lists a doubt.", "r²SCAN+rVV10": -0.37, "HSE06-D3(BJ)": -0.35, "rev-vdW-DF2": -0.25, "RPBE": 0.27, "ωB97M-V": -0.38}], "agreement": {"margin": 0.03, "all methods but RPBE": {"on_each_member's_sign": {"agree": 2, "disagree": 0}, "on_each_pair's_order": {"agree": 1, "disagree": 0}}, "all methods": {"on_each_member's_sign": {"agree": 1, "disagree": 1}, "on_each_pair's_order": {"agree": 1, "disagree": 0}}, "HSE06-D3(BJ) against r²SCAN+rVV10": {"on_each_member's_sign": {"agree": 2, "disagree": 0}, "on_each_pair's_order": {"agree": 1, "disagree": 0}, "mean_difference": 0.015, "mean_absolute_difference_as_percent_of_the_mean_size": 2.8, "mean_absolute_difference_in_changes_between_members_as_percent_of_their_mean_size": 2.9}, "rev-vdW-DF2 against r²SCAN+rVV10": {"on_each_member's_sign": {"agree": 2, "disagree": 0}, "on_each_pair's_order": {"agree": 1, "disagree": 0}, "mean_difference": 0.125, "mean_absolute_difference_as_percent_of_the_mean_size": 23.1, "mean_absolute_difference_in_changes_between_members_as_percent_of_their_mean_size": 2.9}, "ωB97M-V against r²SCAN+rVV10": {"on_each_member's_sign": {"agree": 2, "disagree": 0}, "on_each_pair's_order": {"agree": 1, "disagree": 0}, "mean_difference": 0.07, "mean_absolute_difference_as_percent_of_the_mean_size": 14.8, "mean_absolute_difference_in_changes_between_members_as_percent_of_their_mean_size": 47.1}, "RPBE against r²SCAN+rVV10": {"on_each_member's_sign": {"agree": 1, "disagree": 1}, "on_each_pair's_order": {"agree": 1, "disagree": 0}, "mean_difference": 0.585, "mean_absolute_difference_as_percent_of_the_mean_size": 108.3, "mean_absolute_difference_in_changes_between_members_as_percent_of_their_mean_size": 32.4}}}]}